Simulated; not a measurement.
{"formula": "Ce2Zn5Sn", "space_group": "Cmcm", "property": "magnetic moments under pressure", "method": {"name": "r²SCAN, from cells of slightly less and more volume with the shape and atoms relaxed, at 0 K", "program": "dft", "known_error": "In our tests of r²SCAN on three strongly magnetic metals, the net moment's fall with pressure was within 12% of the measured one in two of them, but three times too small in YFe₂, and in 29 crystals whose d ln m/d ln V was 1 or more, another meta-GGA found no magnetic order in half, and typically differed by a factor of two in the rest."}, "notes": ["The values leave out spin–orbit coupling.", "The remaining notes are on the crystal's structure and ground state.", "r²SCAN leaves the 4f electron of trivalent Ce at the Fermi level, which can make an insulator a metal. A partly filled 4f shell has several states in r²SCAN, and a calculation can end in one that is up to 0.1 eV per atom above the lowest.", "r²SCAN can give a metal moments that are too large, or that the real one lacks, and can choose the wrong order."], "caution": "Some of these results are doubtful; see the notes after them.", "structure": {"cell": {"a": 4.488, "b": 16.499, "c": 9.027}, "sites": [["Ce", "4a", 0, 0, 0], ["Ce", "4c", 0, 0.2063, 0.25], ["Zn", "4c", 0, 0.3952, 0.25], ["Zn", "8f", 0, 0.186, 0.6093], ["Zn", "8f", 0, 0.3421, 0.5145], ["Sn", "4c", 0, 0.5565, 0.25]], "relaxed_in": "r²SCAN", "starting_structure": "a measured one from the Crystallography Open Database"}, "values": {"log_moment_slope_with_log_volume": null, "hydrostatic_bulk_modulus_GPa": null}, "ground_state": {"method": "r²SCAN", "program": "dft", "energy_above_hull_meV_per_atom": 0, "magnetic_order": "ferromagnetic"}, "notes_on_the_results": {"notes": ["Under pressure the energy jumps in a strained cell, as it does where the electrons end in another state, so no slope is given.", "Its elastic constants didn't settle whether the structure is mechanically stable, and these results are for it with its symmetry kept."]}, "run_times": {"this_property": ["r²SCAN relaxation in a fixed cell, 2 runs (16 atoms, 270 k-points, spin-polarised, 5 steps): 8.1 to 9.4 min each on 16 vCPUs (AMD EPYC).", "r²SCAN relaxation in a fixed cell, 2 runs (16 atoms, 270 k-points, spin-polarised, 4 steps): 22 to 23 min each on 32 vCPUs (AMD EPYC).", "r²SCAN relaxation in a fixed cell, with its SCF unconverged, 2 runs (16 atoms, 270 k-points, spin-polarised): 5.8 to 6.9 min each on 16 vCPUs (AMD EPYC).", "Together these used 32 vCPU-hours."]}}